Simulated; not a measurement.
{"formula": "SrCaHf2O6", "space_group": "Pmc2_1", "property": "Raman spectrum", "method": {"name": "harmonic modes at Γ, from force constants, Born charges and Raman tensors by perturbation theory in r²SCAN, with Placzek's formula for a powder's areas at 532 nm and 300 K, off resonance", "program": "The DFT code, with our own scripts for the modes, their symmetries and their areas", "known_error": "In our tests on 40 insulators, half of 110 measured Raman lines were met within 1.4%, and nine in ten within 7%; the line of largest area was the one that is measured strongest in 8 of 10 crystals (whose spectra we took from memory), and no efficiency was set against a measured one."}, "notes": ["Strongest means of largest area. Widths aren't calculated, and a narrow line may stand taller.", "Only a few kinds of bond are examined in naming a mode's motion, so it may also stretch others.", "Polar modes are given at their transverse frequencies, with only the Raman area that is scattered within about 15 cm⁻¹ of those. Their longitudinal and oblique waves scatter at other frequencies, and are left out of the lines, the total and the shares.", "Stability away from Γ wasn't calculated.", "The values leave out spin–orbit coupling.", "The remaining notes are on the crystal's structure and ground state.", "The gap in r²SCAN is typically 20 to 30% too narrow, by our tests."], "caution": "Some of these results are doubtful; see the notes after them.", "structure": {"cell": {"a": 8.074, "b": 5.661, "c": 5.77}, "sites": [["Sr", "2a", 0, 0.2396, 0], ["Ca", "2b", 0.5, 0.2573, 0.0815], ["Hf", "4c", 0.2549, 0.2489, 0.5367], ["O", "2a", 0, 0.3242, 0.5529], ["O", "2b", 0.5, 0.1512, 0.4994], ["O", "4c", 0.2118, 0.0429, 0.244], ["O", "4c", 0.3031, 0.4548, 0.8301]], "relaxed_in": "r²SCAN", "starting_structure": "a calculated one from the Alexandria database"}, "values": {"lines_allowed_by_symmetry": 57, "strongest_line_cm-1": 427, "strongest_line_percent_of_area": 12, "strongest_line_efficiency_1e-9_per_cm_per_sr": 18, "total_efficiency_1e-9_per_cm_per_sr": 150, "lines": [{"frequency_cm-1": 88, "symmetry": "A2", "area_percent_of_strongest": "<1", "kinetic_energy_and_motion": "Hf 75%"}, {"frequency_cm-1": 93, "symmetry": "B1", "area_percent_of_strongest": "<1", "kinetic_energy_and_motion": "Hf 81%, O 18%"}, {"frequency_cm-1": 104, "symmetry": "A1", "area_percent_of_strongest": 2, "kinetic_energy_and_motion": "Hf 39%, Sr 25%, Ca 21%"}, {"frequency_cm-1": 104, "symmetry": "B2", "area_percent_of_strongest": "<1", "kinetic_energy_and_motion": "Sr 45%, Hf 35%"}, {"frequency_cm-1": 112, "symmetry": "A2", "area_percent_of_strongest": 1, "kinetic_energy_and_motion": "Hf 98%"}, {"frequency_cm-1": 123, "symmetry": "A1", "area_percent_of_strongest": 12, "kinetic_energy_and_motion": "O 58%, Sr 32%"}, {"frequency_cm-1": 128, "symmetry": "B1", "area_percent_of_strongest": 2, "kinetic_energy_and_motion": "Sr 37%, O 27%, Hf 18%"}, {"frequency_cm-1": 130, "symmetry": "A1", "area_percent_of_strongest": 2, "kinetic_energy_and_motion": "Sr 72%"}, {"frequency_cm-1": 132, "symmetry": "A2", "area_percent_of_strongest": "<1", "kinetic_energy_and_motion": "Sr 73%"}, {"frequency_cm-1": 142, "symmetry": "B2", "area_percent_of_strongest": 8, "kinetic_energy_and_motion": "Sr 74%"}, {"frequency_cm-1": 152, "symmetry": "A2", "area_percent_of_strongest": 12, "kinetic_energy_and_motion": "Ca 74%"}, {"frequency_cm-1": 163, "symmetry": "B2", "area_percent_of_strongest": 5, "kinetic_energy_and_motion": "Ca 51%, O 41%"}, {"frequency_cm-1": 164, "symmetry": "A1", "area_percent_of_strongest": 4, "kinetic_energy_and_motion": "Hf 59%, O 29%"}, {"frequency_cm-1": 169, "symmetry": "B1", "area_percent_of_strongest": 20, "kinetic_energy_and_motion": "O 75%"}, {"frequency_cm-1": 174, "symmetry": "B2", "area_percent_of_strongest": 77, "kinetic_energy_and_motion": "Sr 40%, Ca 32%, O 20%"}, {"frequency_cm-1": 181, "symmetry": "A1", "area_percent_of_strongest": 1, "kinetic_energy_and_motion": "Ca 72%, Hf 24%"}, {"frequency_cm-1": 181, "symmetry": "B2", "area_percent_of_strongest": 6, "kinetic_energy_and_motion": "Hf 51%, O 28%"}, {"frequency_cm-1": 182, "symmetry": "B1", "area_percent_of_strongest": 8, "kinetic_energy_and_motion": "O 53%, Hf 25%"}, {"frequency_cm-1": 194, "symmetry": "A2", "area_percent_of_strongest": "<1", "kinetic_energy_and_motion": "O 62%, Hf 37%"}, {"frequency_cm-1": 196, "symmetry": "B2", "area_percent_of_strongest": 7, "kinetic_energy_and_motion": "O 64%, Hf 28%"}, {"frequency_cm-1": 196, "symmetry": "B1", "area_percent_of_strongest": 7, "kinetic_energy_and_motion": "Hf 47%, Ca 19%, O 17%"}, {"frequency_cm-1": 210, "symmetry": "A1", "area_percent_of_strongest": 72, "kinetic_energy_and_motion": "Sr 39%, O 30%, Hf 18%"}, {"frequency_cm-1": 214, "symmetry": "A2", "area_percent_of_strongest": "<1", "kinetic_energy_and_motion": "Hf 56%, O 44%"}, {"frequency_cm-1": 226, "symmetry": "A1", "area_percent_of_strongest": 3, "kinetic_energy_and_motion": "O 76%, Hf 17%"}, {"frequency_cm-1": 226, "symmetry": "B2", "area_percent_of_strongest": 4, "kinetic_energy_and_motion": "Ca 38%, O 35%, Hf 23%"}, {"frequency_cm-1": 233, "symmetry": "B1", "area_percent_of_strongest": 6, "kinetic_energy_and_motion": "Hf 38%, Ca 33%, O 28%"}, {"frequency_cm-1": 244, "symmetry": "B2", "area_percent_of_strongest": 4, "kinetic_energy_and_motion": "O 48%, Hf 38%"}, {"frequency_cm-1": 245, "symmetry": "A1", "area_percent_of_strongest": 5, "kinetic_energy_and_motion": "O 86%"}, {"frequency_cm-1": 266, "symmetry": "A1", "area_percent_of_strongest": 21, "kinetic_energy_and_motion": "Ca 45%, Hf 27%, O 24%"}, {"frequency_cm-1": 284, "symmetry": "A1", "area_percent_of_strongest": 37, "kinetic_energy_and_motion": "O 98%"}, {"frequency_cm-1": 285, "symmetry": "A2", "area_percent_of_strongest": 2, "kinetic_energy_and_motion": "O 78%"}, {"frequency_cm-1": 292, "symmetry": "B1", "area_percent_of_strongest": 2, "kinetic_energy_and_motion": "O 77%, Hf 18%"}, {"frequency_cm-1": 307, "symmetry": "B2", "area_percent_of_strongest": 1, "kinetic_energy_and_motion": "O 80%"}, {"frequency_cm-1": 317, "symmetry": "A2", "area_percent_of_strongest": 3, "kinetic_energy_and_motion": "O 92%"}, {"frequency_cm-1": 324, "symmetry": "A1", "area_percent_of_strongest": 62, "kinetic_energy_and_motion": "O 97%"}, {"frequency_cm-1": 331, "symmetry": "B2", "area_percent_of_strongest": 3, "kinetic_energy_and_motion": "O 76%, Hf 19%"}, {"frequency_cm-1": 346, "symmetry": "B1", "area_percent_of_strongest": 12, "kinetic_energy_and_motion": "O 91%"}, {"frequency_cm-1": 347, "symmetry": "B2", "area_percent_of_strongest": 4, "kinetic_energy_and_motion": "O 97%"}, {"frequency_cm-1": 367, "symmetry": "B2", "area_percent_of_strongest": 3, "kinetic_energy_and_motion": "O 89%"}, {"frequency_cm-1": 376, "symmetry": "A1", "area_percent_of_strongest": 8, "kinetic_energy_and_motion": "O 83%"}, {"frequency_cm-1": 419, "symmetry": "B2", "area_percent_of_strongest": 21, "kinetic_energy_and_motion": "O 97%"}, {"frequency_cm-1": 427, "symmetry": "A2", "area_percent_of_strongest": 23, "kinetic_energy_and_motion": "O 99%"}, {"frequency_cm-1": 427, "symmetry": "A1", "area_percent_of_strongest": 100, "kinetic_energy_and_motion": "O 96%"}, {"frequency_cm-1": 457, "symmetry": "A1", "area_percent_of_strongest": 18, "kinetic_energy_and_motion": "O 88%"}, {"frequency_cm-1": 462, "symmetry": "B2", "area_percent_of_strongest": 44, "kinetic_energy_and_motion": "O 100%"}, {"frequency_cm-1": 487, "symmetry": "A2", "area_percent_of_strongest": 2, "kinetic_energy_and_motion": "O 99%; stretches Hf–O"}, {"frequency_cm-1": 500, "symmetry": "B1", "area_percent_of_strongest": "<1", "kinetic_energy_and_motion": "O 99%; stretches Hf–O"}, {"frequency_cm-1": 516, "symmetry": "A1", "area_percent_of_strongest": "<1", "kinetic_energy_and_motion": "O 99%; stretches Hf–O"}, {"frequency_cm-1": 517, "symmetry": "A2", "area_percent_of_strongest": 2, "kinetic_energy_and_motion": "O 99%; stretches Hf–O"}, {"frequency_cm-1": 521, "symmetry": "B1", "area_percent_of_strongest": 2, "kinetic_energy_and_motion": "O 99%; stretches Hf–O"}, {"frequency_cm-1": 536, "symmetry": "B2", "area_percent_of_strongest": "<1", "kinetic_energy_and_motion": "O 99%; stretches Hf–O"}, {"frequency_cm-1": 583, "symmetry": "B1", "area_percent_of_strongest": 34, "kinetic_energy_and_motion": "O 100%; stretches Hf–O"}, {"frequency_cm-1": 585, "symmetry": "A2", "area_percent_of_strongest": 84, "kinetic_energy_and_motion": "O 100%; stretches Hf–O"}, {"frequency_cm-1": 589, "symmetry": "A1", "area_percent_of_strongest": 47, "kinetic_energy_and_motion": "O 100%; stretches Hf–O"}, {"frequency_cm-1": 741, "symmetry": "B1", "area_percent_of_strongest": "<1", "kinetic_energy_and_motion": "O 98%; stretches Hf–O"}, {"frequency_cm-1": 777, "symmetry": "B2", "area_percent_of_strongest": "<1", "kinetic_energy_and_motion": "O 100%; stretches Hf–O"}, {"frequency_cm-1": 803, "symmetry": "A2", "area_percent_of_strongest": "<1", "kinetic_energy_and_motion": "O 100%; stretches Hf–O"}], "optical_modes_by_where_symmetry_allows_them": {"Raman": "13A2", "Raman and infrared": "16A1 + 12B1 + 16B2"}, "mean_electronic_permittivity": 4.08}, "ground_state": {"method": "r²SCAN", "program": "dft", "energy_above_hull_meV_per_atom": 10, "magnetic_order": "none"}, "notes_on_the_results": {"notes": ["The line at 585 cm⁻¹ is 84% as strong as the strongest, so a small error could make them change places.", "A spectrum might not resolve the strongest and the line at 427.2 cm⁻¹. As one line, they would have an efficiency of 22.2 × 10⁻⁹ per cm and steradian, but only vibrations that symmetry makes equal count as one line here.", "In the vibration at 427 cm⁻¹, with the largest move of an atom taken as 0.1 Å, the first-order changes of length include −0.02 to +0.03 Å for Hf–O (2.07 to 2.10 Å long, and changing most at 2.09), −0.07 to +0.08 Å for Ca–O (2.36 to 2.79 Å long, and changing most at 2.36) and −0.02 to +0.09 Å for Sr–O (2.48 to 2.90 Å long, and changing most at 2.49).", "For the three strongest lines, the sites with at least 15% of the kinetic energy are: O4 (52%), O2 (22%) and O1 (21%) in the A1 line at 427 cm⁻¹; O2 (51%), O4 (20%) and O1 (15%) in the A2 line at 585 cm⁻¹; Sr (40%) and Ca (32%) in the B2 line at 174 cm⁻¹. An element's sites are numbered in the structure's order."]}, "run_times": {"this_property": ["r²SCAN DFPT Γ-point phonons, permittivity and Born charges with their ground state (20 atoms, 36 k-points, further k-points of its own for the field's response): 96 s on 16 vCPUs (Intel Xeon).", "r²SCAN DFPT Raman tensors and χ⁽²⁾ with their ground state (20 atoms, 18 k-points, 48-point k-mesh for the density and further k-points of its own for the field's response): 5.5 min on 16 vCPUs (Intel Xeon).", "Together these used 1.9 vCPU-hours."]}}